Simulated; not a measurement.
{"formula": "BaAg2SnSeS3", "space_group": "P1", "property": "point defect", "of": {"defect": "La on Ba's site"}, "method": {"name": "DD-RSH-CAM supercell at one k-point, with the atoms held where r²SCAN+rVV10 left them after a search in PBEsol, and corrected for its size", "program": "VASP 6.6.1, with our DFT code for the band gap and the permittivities, and pydefect 0.10.1 for the correction", "known_error": "Seventeen donors' levels were 0.19 eV from measured ones on average, but the six deeper than 0.1 eV were 0.4 off and the worst 1.7."}, "notes": ["Charges from +1 to −1 were calculated, in a supercell of 48 atoms whose images lie 10.9 Å apart. There, at one mean-value k-point, away from Γ, VASP relaxed twelve defect structures with PBEsol, and then, with r²SCAN+rVV10, the best at each charge that the defect held. A relaxation stops, often at its first step in the second functional, once it is predicted to gain under 4 meV more in the first or 8 meV in the second, and that gain is counted. One that runs out of steps may have up to 50 meV left. The size correction (after Kumagai and Oba) uses a static permittivity of 10.1 to 14.6 by axis.", "Where La has a partly filled d or f shell, its levels are less sure, since its structures and spins come from semilocal functionals, and a hybrid too can misplace such a shell.", "This La has its usual valence at a charge of +1, so at −1 the last electrons may be trapped on the host's atoms beside it. Only the nearest neighbours are listed, so longer bonds may be left out.", "The remaining notes are on the crystal's structure and ground state.", "r²SCAN+rVV10 puts Cu's and Ag's filled d levels too high, so such a compound's gap is typically 0.6 to 1.1 eV too narrow, and can close."], "caution": "Some of these results are doubtful; see the notes after them.", "values": {"host_band_gap_eV": 1.69}, "structure": {"cell": {"a": 6.4, "b": 6.44, "c": 6.487, "alpha": 115.2, "beta": 111.86, "gamma": 101.19}, "sites": [["Ag", "1a", 0, 0, 0], ["Ag", "1a", 0.3861, 0.356, 1.0005], ["Ba", "1a", 0.7019, 0.1931, 0.512], ["Sn", "1a", 0.1956, 0.6853, 0.4907], ["Se", "1a", 0.2312, 0.7214, 0.9069], ["S", "1a", 0.1741, 0.0612, 0.5101], ["S", "1a", 0.5612, 0.6531, 0.4849], ["S", "1a", 0.8306, 0.3162, 0.105]], "relaxed_in": "r²SCAN+rVV10", "starting_structure": "a calculated one from the Open Quantum Materials Database"}, "ground_state": {"method": "r²SCAN+rVV10", "program": "our DFT code", "energy_above_hull_meV_per_atom": 4, "magnetic_order": "none"}, "notes_on_the_results": {"notes": ["VASP then ran DD-RSH-CAM on four of the defect's structures and on the perfect cell, with the atoms held. Those are the states that were stable in r²SCAN or might become so, with any other spin that lay lowest in PBEsol but that neither of the two could hold, and the hybrid hasn't tested any other charge. The valence-band top is the perfect cell's highest level, moved by r²SCAN's step from its k-point to the true top, and the gap of 1.7 eV is DD-RSH-CAM's by our DFT code. These values leave out spin–orbit coupling, which hardly changes the ground state's gap. DD-RSH-CAM's share of exact exchange falls from 100% at short range to 16% at long range, which is the inverse of the crystal's electronic permittivity, and is half way between at 0.4 Å.", "As the Fermi level rises through the gap, the defect's charge seems to go from +1 to −1. (+1/−1) isn't settled: at a charge of 0, the study in r²SCAN, with self-interaction taken out, traps its electron, and the hybrid binds it less than that study does, and by under 0.6 eV if at all, on a structure from that study. Whatever that state's energy, the charges +1 and −1 cross 1.39 eV above the valence-band top and 0.31 eV below the conduction-band bottom, so the donor level is at least that deep. The charge of −1 may not be stable at all, since the state at a charge of 0 may lie lower.", "Counting from the valence-band top, the study from r²SCAN+rVV10's energies, in HSE06's gap of 1.2 eV, has (+1/−1) at 0.81 eV. That puts (+1/−1) 0.40 eV below HSE06's conduction-band bottom.", "At a charge of +1, it has 6 S at 3.11 to 3.15 Å, 2 Se at 3.20 to 3.25 Å and 4 Ag at 3.82 to 4.02 Å, where Ba had 6 S at 3.30 to 3.38 Å, 2 Se at 3.35 Å and 4 Ag at 3.87 to 4.00 Å. At a charge of −1, it has 6 S at 2.83 to 3.21 Å, 2 Se at 3.09 to 3.24 Å and 4 Ag at 3.81 to 3.89 Å, where Ba had 6 S at 3.30 to 3.38 Å, 2 Se at 3.35 Å and 4 Ag at 3.87 to 4.00 Å, and one S atom has moved 1.0 Å off its site.", "These further numbers aren't settled. A state at a charge of 0 isn't counted, since a carrier is bound less than in r²SCAN with its self-interaction taken out. If it is counted, then by DD-RSH-CAM's own states, at +1, 0 and −1, the metastable (+1/0) lies 0.01 eV below the conduction-band bottom."]}, "run_times": {"this_property": ["Our DFT code, r²SCAN DFPT permittivity and Born charges with their ground state (8 atoms, 5×5×5 k-mesh, further k-points of its own for the field's response): 62 s on 16 vCPUs (AMD EPYC).", "Our DFT code, RPA@r²SCAN dielectric matrix at one q-point with its ground state (8 atoms, 4 k-points, 850 empty bands, 150 eV screening cutoff): 25 s on 16 vCPUs (AMD EPYC).", "Our DFT code, DD-RSH-CAM single point (8 atoms, 100 k-points): 3.5 min on 16 vCPUs (AMD EPYC).", "Our DFT code, DD-RSH-CAM's screened stand-in single point with band energies (8 atoms, 100 k-points, bands at 1 k-point): 6.1 min on 16 vCPUs (AMD EPYC).", "Our DFT code, r²SCAN single point (8 atoms, 4×4×4 k-mesh): 13 s on 4 vCPUs (AMD EPYC).", "Our DFT code, r²SCAN single point (8 atoms, 6×6×6 k-mesh): 13 s on 16 vCPUs (AMD EPYC).", "Our DFT code, r²SCAN single point with band energies (8 atoms, 5×5×5 k-mesh, bands at 373 k-points): 24 s on 16 vCPUs (AMD EPYC).", "Our DFT code, r²SCAN single point with band energies, 2 runs (8 atoms, 5×5×5 k-mesh): 21 s (bands at 15 k-points) and 25 s (bands at 30 k-points) on 4 vCPUs (AMD EPYC).", "Our DFT code, HSE06 single point with band energies (8 atoms, 100 k-points, bands at 2 k-points): 5.1 min on 16 vCPUs (AMD EPYC).", "Our DFT code, r²SCAN single point with band energies (8 atoms, 5×5×5 k-mesh, bands at 4 k-points): 26 s on 4 vCPUs (AMD EPYC).", "Our DFT code, r²SCAN DFPT Γ-point phonons, permittivity and Born charges with their ground state (8 atoms, 5×5×5 k-mesh, further k-points of its own for the field's response): 73 s on 16 vCPUs (AMD EPYC).", "pydefect, finite-size charge corrections, 19 runs: 2 to 3 s each on 4 vCPUs (AMD EPYC), summing to 45 s.", "Its runs, timed or not, include those on the perfect crystal, and the semilocal search for the defect's structures."]}}